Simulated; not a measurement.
{"formula": "Cs2BaOs3O12", "space_group": "R-3m", "property": "relaxed structure and formation energy", "method": {"name": "r²SCAN", "program": "dft", "known_error": "On oxides and halides in our tests, it missed measured formation enthalpies by 0.07 eV per atom and volumes by 1% on average. Its competing phases and elements may have used any of our builds. Put on one zero, their energies agreed within 0.13 meV per atom in nine of ten, but about one magnetic run in fifty ended in another state."}, "notes": ["A learned potential took the relaxation's first steps, and DFT finished it. No distortion of lower symmetry was looked for, except any that an order of spins or orbitals brings, so the crystal may be unstable against one.", "The values with spin–orbit coupling rest on a further run, with no atom moved. All the others leave it out.", "The hull is built from a list of measured and predicted phases of these elements, in the same method. Most of those were relaxed by a learned potential and then loosely by DFT, which in a few left the potential's cell as it was.", "In our tests the cohesive energies of 22 transition metals missed by 0.4 eV per atom on average, and a compound carries its elements' errors in proportion.", "A label such as O1 counts that element's sites, in the structure's order.", "The formation energy is relative to bcc Cs, bcc Ba, hcp Os and O₂ molecules.", "Our list of phases has no other structure of this formula, so none was compared."], "caution": "Some of these results are doubtful; see the notes after them.", "values": {"formation_energy_eV_per_atom": -1.548, "energy_above_hull_meV_per_atom": 21, "cohesive_energy_eV_per_atom": 4.98, "band_gap_eV": 0.0, "states_at_fermi_level_per_eV_per_atom": 0.13, "unenhanced_sommerfeld_coefficient_mJ_per_K2_per_mol_of_atoms": 0.3, "density_g_per_cm3": 6.85, "volume_Å3_per_atom": 15.7, "magnetic_order": "none", "formation_energy_with_spin_orbit_eV_per_atom": -1.553, "band_gap_with_spin_orbit_eV": 0.0, "states_at_fermi_level_with_spin_orbit_per_eV_per_atom": 0.12, "dimensions_of_bonding": 3, "is_polar": false, "nearest_neighbours_Å": {"Os–O": 1.77, "Ba–O": 2.78, "Cs–O": 3.0}, "neighbours": {"Cs": "9 O (3 at 3.00, 3 at 3.07 and 3 at 3.42 Å) [6 more O at 3.70 Å]", "Ba": "12 O (6 at 2.78 and 6 at 3.14 Å)", "Os": "6 O (2 at 1.77 and 4 at 1.95 Å) [OsO₆ octahedron]", "O1": "2 Os at 1.95 Å (143° apart), 2 Cs at 3.07 and 3.42 Å and 1 Ba at 3.14 Å", "O2": "1 Os at 1.77 Å, 1 Ba at 2.78 Å and 1 Cs at 3.00 Å"}, "shortest_distances_of_other_pairs_Å": {"Ba–Os": 3.68, "Os–Os": 3.69, "Cs–Cs": 3.7}, "lowest_mixture_of_other_formulas": [{"formula": "CsOsO4", "space_group": "Pnma", "share_of_atoms": 0.5, "formation_energy_eV_per_atom": -1.395, "structure_is_by_analogy": true}, {"formula": "Ba2OsO6", "space_group": "P-3m1", "share_of_atoms": 0.25, "formation_energy_eV_per_atom": -2.123, "structure_is_from": "our own calculations"}, {"formula": "CsOs2O6", "space_group": "Fd-3m", "share_of_atoms": 0.25, "formation_energy_eV_per_atom": -1.361, "structure_is_from": "the Materials Project"}], "energy_above_that_mixture_meV_per_atom": 21}, "structure": {"cell": {"a": 7.373, "c": 18.009}, "sites": [["Cs", "6c", 0, 0, 0.3973], ["Ba", "3a", 0, 0, 0], ["Os", "9d", 0.5, 0, 0.5], ["O", "18h", 0.1259, 0.8741, 0.1496], ["O", "18h", 0.1396, 0.8604, 0.7368]], "relaxed_in": "r²SCAN", "before_relaxation": {"source": "a calculated one from the Alexandria database", "space_group": "R-3m", "cell": {"a": 7.477, "c": 18.278}, "sites": [["Cs", "6c", 0, 0, 0.3964], ["Ba", "3a", 0, 0, 0], ["Os", "9d", 0.5, 0, 0.5], ["O", "18h", 0.1265, 0.8735, 0.1503], ["O", "18h", 0.1407, 0.8593, 0.7367]]}}, "notes_on_the_results": {"notes": ["The states at the Fermi level are averaged over about 0.1 eV. Its bands overlap so little that this average may be what gives it most of them, so they and the Sommerfeld coefficient are only rough.", "Through its 12 O, Ba shares faces with 6 Os. Through its 6 O, Os shares faces with 2 Ba, and corners with 4 Os (Os–O–Os 143°). That count leaves out Cs.", "No lower state came from starting with parallel or opposed spins. The first, coarse run had moments, which died in the relaxation.", "It has no gap, as the valence and conduction bands overlap, by at least 0.13 eV.", "With spin–orbit coupling it has no gap, as the valence and conduction bands overlap by at least 0.02 eV. Without it there is none, as they overlap by at least 0.13 eV. The two overlaps come from different k-points, so a change in them needn't all be the coupling's.", "Its bands, in r²SCAN, touch or overlap only slightly, and that functional can close a real gap."]}, "run_times": {"relaxation_and_ground_state": ["The learned potential PET-MAD, first guess at the structure, which DFT may not use (18 atoms): 9 s on 4 vCPUs (AMD EPYC).", "r²SCAN single point, 6 runs (18 atoms): from 12 s (4×4×4 k-mesh, light settings) to 25 s (4×4×4 k-mesh, spin-polarised, light settings) on 4 vCPUs (Intel Xeon), summing to 1.9 min.", "r²SCAN single point, 6 runs: from 8 s (18 atoms, 7×7×7 k-mesh) to 24 s (36 atoms, 32 k-points, spin-polarised, light settings) on 16 vCPUs (Intel Xeon), summing to 1.7 min.", "r²SCAN relaxation, 2 runs (18 atoms, 5×5×5 k-mesh, spin-polarised, 8 steps): 17 to 25 s each on 16 vCPUs (Intel Xeon).", "r²SCAN single point with band energies, 3 runs (18 atoms, 196 k-points): from 8 s (bands at 20 k-points) to 48 s (bands at 292 k-points) on 16 vCPUs (Intel Xeon), summing to 83 s.", "r²SCAN single point with band energies (18 atoms, 196 k-points, bands at 8 k-points): 26 s on 4 vCPUs (Intel Xeon).", "r²SCAN single point with density of states (18 atoms, 4×4×4 k-mesh, 8×8×8 k-mesh for the density of states): 11 s on 16 vCPUs (Intel Xeon).", "r²SCAN+SOC single point with density of states (18 atoms, 4×4×4 k-mesh, 8×8×8 k-mesh for the density of states): 2.3 min on 16 vCPUs (Intel Xeon).", "r²SCAN+SOC single point with band energies (18 atoms, 4×4×4 k-mesh, bands at 9 k-points): 19 s on 16 vCPUs (Intel Xeon).", "Together these used 1.9 vCPU-hours."]}}